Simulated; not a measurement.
{"formula": "Ca2HfZrO6", "space_group": "P2_1/c", "property": "point defect", "of": {"defect": "Ca on Zr's site"}, "method": {"name": "r²SCAN supercell at one k-point, searched from several starting structures in PBEsol, corrected for its size, and set against HSE06's band edges", "program": "VASP 6.6.1, with our DFT code for the band edges and the permittivity, and pydefect 0.10.1 for the correction", "known_error": "This sort of defect wasn't checked systematically, but donors' levels deeper than 0.1 eV were 0.4 eV from measured ones on average, and anion vacancies' 0.6 eV, and localised holes were up to 0.8 eV too deep; formation energies were 0.5 eV off for Schottky and Frenkel pairs, nearly all in halides, and a like calculation of neutral oxygen vacancies was 0.8 eV off."}, "notes": ["Charges from +4 to −2 were calculated, in a supercell of 80 atoms whose images lie 11.1 Å apart. There, at one mean-value k-point, away from Γ, VASP relaxed 28 defect structures with PBEsol, and then, with r²SCAN, the best at each charge that the defect held. A relaxation stops, often at its first step in the second functional, once it is predicted to gain under 4 meV more in the first or 8 meV in the second, and that gain is counted. One that runs out of steps may have up to 50 meV left. The size correction (after Kumagai and Oba) uses a static permittivity of 27 to 45 by axis.", "This Ca has no valence electron left to give once the defect's charge is −2, so at 0 the further holes are on the host's atoms. Only the nearest neighbours are listed, so longer bonds may be left out. HSE06 often makes so wide a gap too narrow, by a few tenths of an eV or, in the widest, by over 2 eV, so levels may lie further from one edge or both than is given, and one just inside the true gap may be missed. The edges' error also passes into the formation energies of charged states, and of those with a shallow or localised carrier.", "The remaining notes are on the crystal's structure and ground state.", "The gap in r²SCAN is typically 20 to 30% too narrow, by our tests."], "caution": "Some of these results are doubtful; see the notes after them.", "values": {"host_band_gap_eV": 5.86, "stable_charges": [0, -1, -2], "further_charges_may_be_stable": true, "transition_levels": [{"charges": "0/-1", "above_valence_band_eV": null, "below_conduction_band_eV": null}, {"charges": "-1/-2", "above_valence_band_eV": 1.36, "below_conduction_band_eV": 4.49, "kind": "hole localised at the defect"}], "formation_energy_with_fermi_level_at_valence_band_top_eV": {"0": 4.47, "-1": 4.83, "-2": 6.19}, "formation_energy_with_fermi_level_in_mid_gap_eV": 0.34, "growth_for_these_energies": {"favours_the_defect": "most", "chemical_potentials_from_elements_at_0_K_eV": {"Ca": -5.38, "Zr": -9.29}, "in_equilibrium_with": ["O₂ gas at 1000 K and 1 bar", "solid CaZrO₃ from the Materials Project", "solid Ca₂ZrO₄ (structure by analogy)"]}, "opposite_growth": {"chemical_potentials_from_elements_at_0_K_eV": {"Ca": -1.3, "Zr": -0.38}, "in_equilibrium_with": ["solid CaZrO₃ from the Materials Project", "solid ZrO (structure by analogy)", "solid Ca₂Zr₇O₁₆ (structure by analogy)"], "adds_to_formation_energy_eV": 4.82}, "unpaired_electrons": {"0": 0, "-1": 1, "-2": 0}, "capture_of_a_carrier": {"charge_before": -1, "captures": "electron", "zero_phonon_line_eV": 4.49, "relaxation_energy_eV": 1.28, "mean_phonon_energy_meV": 51, "huang_rhys_factor": 25.0, "classical_barrier_to_nonradiative_capture_eV": 2.02, "emission_peak_if_radiative_eV": 3.22, "emission_width_at_300_K_eV": 0.69}}, "structure": {"cell": {"a": 5.567, "b": 5.753, "c": 9.737, "beta": 124.85}, "sites": [["Ca", "4e", 0.2367, 0.051, 0.7501], ["Hf", "2a", 0, 0, 0], ["Zr", "2d", 0.5, 0, 0.5], ["O", "4e", 0.1407, 0.2016, 0.4436], ["O", "4e", 0.2449, 0.6998, 0.444], ["O", "4e", 0.3549, 0.0401, 0.2489]], "relaxed_in": "r²SCAN", "starting_structure": "a calculated one from the Alexandria database"}, "ground_state": {"method": "r²SCAN", "program": "our DFT code", "energy_above_hull_meV_per_atom": 0, "magnetic_order": "none"}, "notes_on_the_results": {"notes": ["Aligned by the mean electrostatic potential, HSE06's valence-band top lies 0.73 eV below r²SCAN's, and its conduction-band bottom 0.33 eV above r²SCAN's, whose gap is 4.79 eV with the supercell's settings. These values leave out spin–orbit coupling, which narrows the ground state's gap by 0.03 eV. Unless it is said below, a deep level stays put while those edges move, so its depth changes by that edge's shift.", "The level (0/−1) isn't settled, since if the localised hole comes out too deep, it comes out too near the valence band. The crossing (0/−2) doesn't depend on that, and lies 0.86 eV above the valence-band top. At the level (−1/−2) the hole is localised on a single O (one with 3 Ca and 1 Hf neighbours). Its energy is taken from the orbital that it empties, in the distorted cell with that orbital filled, since r²SCAN would spread it out, and moves with the valence-band top from r²SCAN to HSE06.", "At a charge of −2, it has 6 O at 2.24 to 2.27 Å, where Zr had 6 O at 2.10 Å. At a charge of 0, it has 6 O at 2.17 to 2.28 Å, where Zr had 6 O at 2.10 Å, and 2 O atoms have moved 0.8 to 1.0 Å off their sites, and two O have formed a bond of 1.52 Å. At a charge of −1 the defect has the localised hole. 65% of its orbital is on one O, with 22% on another O nearby. The first O's bond to Hf, of 1.98 Å, lengthens by 0.13 Å, and its 3 bonds to Ca, of 2.25 to 2.35 Å, lengthen by between 0.03 and 0.12 Å.", "At a charge of −1 the defect can capture an electron from the conduction-band bottom, which frees 4.49 eV. The atoms then move, by 3.3 amu^½ Å in mass-weighted distance, and give 1.28 eV to phonons, so the emission peaks at 3.22 eV. Of that relaxation, 0.36 eV is the correction for the cell's size, mostly for the ions' polarisation beyond it. The motion and its forces are only those within the cell. By the forces that set off that motion, the phonons' mean energy is 51 meV, and so the Huang–Rhys factor is 25. That makes the band 0.60 eV wide at half its height in the cold, and 0.69 eV at 300 K. The two states' parabolas cross 2.0 eV up, which is the classical barrier to capture without light. Any error in HSE06's gap passes into these energies. Stiff modes rule the phonons' mean energy, so the Huang–Rhys factor is a lower bound. The electron is taken from its band's edge, though by this method it first traps itself in this crystal, by 0.20 eV, which would lower the zero-phonon line by as much. In our tests in GaN, this method's emission peaks were 0.15 to 0.9 eV too low.", "At a charge of +1, r²SCAN's own state would be stable. It is left out, since this method can't put a further hole's energy on the same footing as the trapped first one's, so the defect may well turn positive.", "These further numbers aren't settled. States at a charge of +4 and +1 aren't counted, since this method can't put a further, loosely held hole on the same footing as the trapped first one. If they are counted, then by r²SCAN's own states, at +4, +3, +2, +1, 0, −1 and −2, without the trapped one, (+4/+1) lies 0.68 eV above the valence-band top, and (+1/−2) lies 0.92 eV above the valence-band top.", "By this method a hole also traps itself in the perfect crystal, by 0.66 eV, so no more than the rest of its depth binds it to the defect.", "These numbers aren't settled, and are only for information. Counted from the valence-band top, the runs put the level (0/−1) at 0.35 eV.", "O₂ is taken as no richer than at 1000 K and 1 bar, and all else is at 0 K. With the Fermi level less than 2.76 eV below the conduction-band bottom its energy is below zero, so it would form until it had pushed the Fermi level back."]}, "run_times": {"this_property": ["Our DFT code, r²SCAN single point (20 atoms, 36 k-points): 16 s on 4 vCPUs (Intel Xeon).", "Our DFT code, HSE06 single point with band energies (20 atoms, 24 k-points, bands at 3 k-points): 71 s on 16 vCPUs (AMD EPYC).", "Our DFT code, r²SCAN single point with band energies (20 atoms, 72 k-points, bands at 4 k-points): 28 s on 4 vCPUs (Intel Xeon).", "Our DFT code, r²SCAN DFPT Γ-point phonons, permittivity and Born charges with their ground state (20 atoms, 36 k-points, further k-points of its own for the field's response): 61 s on 16 vCPUs (AMD EPYC).", "pydefect, finite-size charge corrections, 36 runs: 2 to 4 s each on 4 vCPUs (AMD EPYC), summing to 84 s.", "Its runs, timed or not, include those on the perfect crystal, and any on an element, but not those behind its hull of competing phases."]}}